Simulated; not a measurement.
{"formula": "Cs2CuNiCl6", "space_group": "I4/mmm", "property": "orbital make-up of the electronic states", "method": {"name": "r²SCAN+U+rVV10 (U = 3 eV on Cu and 2.4 eV on Ni), with Löwdin's projections of the states", "program": "our DFT code", "known_error": "In our tests on eleven compounds of Cr to Ni, VASP's U, which acts on other orbitals than our DFT code's, gave the d states 1 to 9 points more of the valence edge, in one made the lowest empty state another band's, and moved the d states' centre up by up to 0.4 eV and the anion's p down by up to 0.6 in the five where those were compared, while another choice of orbitals often changes a share by 10 to 60% of itself."}, "notes": ["Our DFT code projects the states on free atoms' orbitals, made orthogonal by Löwdin's method, and our own script averages over energy, so counts and shares are approximate.", "A shell's centre is the mean energy of the middle 80% of its filled states, over all its element's atoms, and its marks are the means around their 10% and 90% points. Its count includes its share of the bonds, so a formally empty shell has one too.", "Energies are from the valence-band top, and states are counted down to −12 eV, or −17 for Cs 5p and Cl 3p. A shell may have gaps between its marks, so its centre is a mean and needn't be a level. Weight in a distant band can pull a mark far out, and the centre too.", "The U lowers the filled states of the shell that it acts on and raises the empty ones, so these figures depend on its size.", "The shares of the highest filled and the lowest empty state are means over any states that are degenerate with them. Those within 0.3 eV can differ, since a flatter band nearby can outweigh that state.", "The rest of the states lies in shells that aren't named, such as most elements' outer s, or in no orbital, as between the atoms. Most metals' empty p shells aren't projected on, so their neighbours' counts and shares take in part of that weight.", "The empty d shell of Cs isn't projected on, so the other atoms' shares take in part of that weight.", "These states are calculated without spin–orbit coupling, which would split Cs 5p.", "The remaining notes are on the crystal's structure and ground state.", "In our tests on five chlorides and bromides, the gap in r²SCAN with a U was up to 1.5 eV too narrow.", "r²SCAN+U+rVV10 can choose the wrong magnetic order, or give one to a crystal that really has none.", "Where Cu is beyond divalent, the gap and the moments can be false: r²SCAN with a U gave both to LaCuO₃, whose films are paramagnetic metals (Wang et al., arXiv:2504.07369, 2025)."], "caution": "The crystal's structure or ground state is in some doubt; see the notes after the results.", "structure": {"cell": {"a": 6.865, "c": 10.484}, "sites": [["Cs", "4d", 0, 0.5, 0.25], ["Cu", "2a", 0, 0, 0], ["Ni", "2b", 0, 0, 0.5], ["Cl", "4e", 0, 0, 0.2822], ["Cl", "8h", 0.2384, 0.2384, 0]], "relaxed_in": "r²SCAN+U+rVV10 (U = 3 eV on Cu and 2.4 eV on Ni)", "starting_structure": "a calculated one from the Alexandria database"}, "values": {"filled_shells": {"Cs 5p": {"electrons_per_atom": 6.0, "centre_eV": -5.71, "lower_mark_eV": -5.9, "upper_mark_eV": -4.7}, "Cu 3d": {"electrons_per_atom": 9.4, "centre_eV": -3.16, "lower_mark_eV": -4.5, "upper_mark_eV": -1.3}, "Ni 3d": {"electrons_per_atom": 8.2, "centre_eV": -3.34, "lower_mark_eV": -5.1, "upper_mark_eV": -1.2}, "Cl 3p": {"electrons_per_atom": 5.6, "centre_eV": -1.49, "lower_mark_eV": -4.0, "upper_mark_eV": -0.4}}, "shares_within_0.3_eV_of_the_valence_band_top_percent": {"Cl 3p": 93, "Ni 3d": 3, "Cu 3d": 2, "the rest": 2}, "shares_within_0.3_eV_of_the_conduction_band_bottom_percent": {"Cu 3d": 48, "Cl 3p": 46, "Ni 3d": 2, "the rest": 4}, "shares_of_the_highest_filled_state_percent": {"Cl 3p": 100}, "shares_of_the_lowest_empty_state_percent": {"Cu 3d": 52, "Cl 3p": 44, "the rest": 4}}, "ground_state": {"method": "r²SCAN+U+rVV10", "program": "our DFT code", "energy_above_hull_meV_per_atom": 50, "magnetic_order": "antiferromagnetic", "kind_of_order_is_decided_in_this_method": false}, "notes_on_the_results": {"notes": ["The highest energy at which Cs 5p holds most of the states is −5.51 eV, and the next band begins 0.10 eV above that.", "The remaining notes are on the crystal's structure and ground state.", "The crystal's relaxation moved far from the starting structure.", "Against the structure on which the magnetic orders were first compared, the lowest one's relaxation strains the crystal by up to 4.9% and shifts atoms by up to 0.23 Å.", "The electrons with a U may settle in several states, and this is the lowest that a search found in this cell."]}, "run_times": {"this_property": ["Our DFT code, r²SCAN+U+rVV10 single point with density of states (20 atoms, 48 k-points, 384-point k-mesh for the density of states, spin-polarised): 88 s on 16 vCPUs (Intel Xeon)."]}}